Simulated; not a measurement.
{"formula": "MnNi2Zn2", "space_group": "C2/m", "property": "magnetic moments under pressure", "method": {"name": "r²SCAN, from cells of slightly less and more volume with the shape and atoms relaxed, at 0 K", "program": "dft", "known_error": "In our tests of r²SCAN on three strongly magnetic metals, the net moment's fall with pressure was within 12% of the measured one in two of them, but three times too small in YFe₂, and in 29 crystals whose d ln m/d ln V was 1 or more, another meta-GGA found no magnetic order in half, and typically differed by a factor of two in the rest."}, "notes": ["The remaining notes are on the crystal's structure and ground state.", "r²SCAN can give a metal moments that are too large, or that the real one lacks, and can choose the wrong order."], "values": {"log_moment_slope_with_log_volume": 0.53, "hydrostatic_bulk_modulus_GPa": 146}, "structure": {"cell": {"a": 7.833, "b": 3.718, "c": 5.516, "beta": 130.89}, "sites": [["Mn", "2a", 0, 0, 0], ["Ni", "4i", 0.4054, 0, 0.203], ["Zn", "4i", 0.1996, 0, 0.6131]], "relaxed_in": "r²SCAN", "starting_structure": "a calculated one from the Alexandria database"}, "ground_state": {"method": "r²SCAN", "program": "dft", "energy_above_hull_meV_per_atom": 48, "magnetic_order": "ferromagnetic"}, "notes_on_the_results": {"notes": ["With 2% less and more volume (steps of 0.02 in ln V), and the shape and atoms relaxed, in the same magnetic order, the pressure changes by +3.06 and −2.77 GPa, which is a bulk modulus of 146 GPa. Each 1% of volume changes a by 0.26%, b by 0.39% and c by 0.24%, and the angles too.", "The integral of the spin density's size, which is 0.99 μB per atom, changes by −1.05% when squeezed and by +1.08% when stretched, so d ln m/d ln V is 0.53. The net moment changes by −0.041 and +0.044 μB per formula unit."]}, "run_times": {"this_property": ["r²SCAN relaxation in a fixed cell, 9 runs (5 atoms, 1,440 k-points, spin-polarised): from 15 s (1 step) to 40 s (3 steps) on 16 vCPUs (Intel Xeon), summing to 3.7 min."]}}